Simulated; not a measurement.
{"formula": "La5PtZn2", "space_group": "Pbam", "property": "orbital make-up of the electronic states", "method": {"name": "r²SCAN, with Löwdin's projections of the states", "program": "our DFT code", "known_error": "In our tests on 61 crystals, our DFT code and VASP agreed within 0.05 eV on a centre and 1 point on a share nine times in ten, but another choice of orbitals often changes a share by 10 to 60% of itself, and typically moves a centre by 0.1 eV, or by 0.3 for an early metal's d and 0.7 for a metal's p."}, "notes": ["Our DFT code projects the states on free atoms' orbitals, made orthogonal by Löwdin's method, and our own script averages over energy, so counts and shares are approximate.", "A shell's centre is the mean energy of the middle 80% of its filled states, over all its element's atoms, and its marks are the means around their 10% and 90% points. Its count includes its share of the bonds, so a formally empty shell has one too.", "In our tests against measurement (in arXiv:1505.05245 and arXiv:2007.11150), r²SCAN put the d states of Zn and Cd 1.6 to 3.2 eV too high.", "Energies are from the Fermi level, and states are counted down to −12 eV, or −17 for La 5d and Zn 3d. A shell may have gaps between its marks, so its centre is a mean and needn't be a level. Weight in a distant band can pull a mark far out, and the centre too.", "Densities of states are of both spins, and are converged to about 5%, except beside narrow peaks and in dips. Those at the Fermi level are averaged over about 0.1 eV, so beside a steep edge they take in its tail.", "The rest of the states lies in shells that aren't named, such as most elements' outer s, or in no orbital, as between the atoms. Most metals' empty p shells aren't projected on, so their neighbours' counts and shares take in part of that weight.", "The d shell of La is wide enough to take in part of the neighbours' states, so its weight in the filled states and at the Fermi level can be too high.", "The f shell of La is empty in the free atom, so its count is mixed in from other states, and its weight in the filled states and at the Fermi level depends much on the projection.", "These states are calculated without spin–orbit coupling, which would split Pt 5d."], "values": {"filled_shells": {"La 5d": {"electrons_per_atom": 2.4, "centre_eV": -1.57, "lower_mark_eV": -4.1, "upper_mark_eV": -0.2}, "La 4f": {"electrons_per_atom": 0.2, "centre_eV": -1.38, "lower_mark_eV": -4.0, "upper_mark_eV": -0.1}, "Pt 5d": {"electrons_per_atom": 8.8, "centre_eV": -3.69, "lower_mark_eV": -4.0, "upper_mark_eV": -3.2}, "Zn 3d": {"electrons_per_atom": 9.9, "centre_eV": -7.12, "lower_mark_eV": -7.2, "upper_mark_eV": -7.1}}, "states_at_the_fermi_level_per_eV_per_atom": 0.9, "mean_states_per_eV_per_atom_in_ranges_from_the_fermi_level": {"−1.5 to 0 eV": 0.86, "−0.3 to 0 eV": 0.82, "0 to 0.3 eV": 0.98, "0 to 1.5 eV": 1.36}, "shares_at_the_fermi_level_percent": {"La 5d": 73, "La 4f": 8, "Pt 5d": 3, "the rest": 16}, "states_at_the_fermi_level_per_eV_per_atom_of_its_element": {"La 5d": 1.05, "La 4f": 0.12, "Pt 5d": 0.2, "Zn 3d": 0.011}}, "structure": {"cell": {"a": 6.924, "b": 12.749, "c": 5.255}, "sites": [["La", "2a", 0, 0, 0], ["La", "4g", 0.155, 0.2941, 0], ["La", "4h", 0.1653, 0.6021, 0.5], ["Pt", "2c", 0, 0.5, 0], ["Zn", "4h", 0.1041, 0.851, 0.5]], "relaxed_in": "r²SCAN", "starting_structure": "a calculated one from the Alexandria database"}, "ground_state": {"method": "r²SCAN", "program": "our DFT code", "energy_above_hull_meV_per_atom": 58, "magnetic_order": "none"}, "notes_on_the_results": {"notes": ["Within 1.5 eV of the Fermi level the density of states, per eV and atom and averaged over about 0.1 eV, is highest (2.25) at the upper end of that range. Within 1.5 eV of the Fermi level it is lowest (0.67) at −0.85 eV."]}, "run_times": {"this_property": ["Our DFT code, r²SCAN single point with density of states (16 atoms, 105 k-points, 780-point k-mesh for the density of states): 2.7 min on 16 vCPUs (Intel Xeon)."]}}